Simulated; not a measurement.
{"formula": "Pt2CuZn4", "space_group": "P2_1/c", "property": "electric field gradients and quadrupole couplings", "method": {"name": "r²SCAN", "program": "dft", "known_error": "These runs use's own PAW data, which differ from the ground state's."}, "notes": ["The gradients are for atoms at rest. Vzz is the tensor's principal value of largest size. A coupling is the size of eQVzz/h, for the isotope's tabulated quadrupole moment Q (Stone, IAEA, INDC(NDS)-0833, 2021). A site's number counts its element's sites in the structure's order.", "Spin–orbit coupling is left out, which can move the gradients at and beside Pt. In our tests it moved some heavy elements' by next to nothing, and Bi's in Bi₂Se₃ by over half.", "We haven't compared a gradient at Pt with measurement, so the known error doesn't cover it."], "caution": "Some of these results are doubtful; see the notes after them.", "structure": {"cell": {"a": 4.8, "b": 6.77, "c": 6.585, "beta": 93.43}, "sites": [["Pt", "4e", 0.338, 0.0158, 0.3119], ["Cu", "2a", 0, 0, 0], ["Zn", "4e", 0.1355, 0.142, 0.6576], ["Zn", "4e", 0.4349, 0.6901, 0.4978]], "relaxed_in": "r²SCAN", "starting_structure": "a calculated one from the Alexandria database"}, "values": {"sites": {"Pt": {"Vzz_1e21_V_per_m2": -28.4, "asymmetry": 0.07, "Vzz_axis": "towards a neighbouring Cu"}, "Cu": {"Vzz_1e21_V_per_m2": -9.68, "asymmetry": 0.02, "isotope": "63Cu", "quadrupole_coupling_size_MHz": 51.5, "highest_NQR_line_MHz": 25.8}, "Zn1": {"Vzz_1e21_V_per_m2": 5.71, "asymmetry": 0.86, "isotope": "67Zn", "quadrupole_coupling_size_MHz": 16.8, "highest_NQR_line_MHz": 4.56}, "Zn2": {"Vzz_1e21_V_per_m2": -5.87, "asymmetry": 0.89, "isotope": "67Zn", "quadrupole_coupling_size_MHz": 17.3, "highest_NQR_line_MHz": 4.66}}}, "ground_state": {"method": "r²SCAN", "program": "dft", "energy_above_hull_meV_per_atom": 104, "magnetic_order": "none"}, "notes_on_the_results": {"notes": ["Among the atoms of Pt, Vzz lies along 2 different directions.", "By Löwdin's projections in the DFT code, Pt's d orbitals hold 9.37 electrons, and dxy + dx²−y² − (dxz + dyz)/2 − dz² is +0.08, with z along the axis of Vzz. These counts move charge from anions to cations, so they compare only between sites with like neighbours, and to about 0.03 electron. A positive imbalance makes Vzz more positive, but uneven p orbitals, which aren't counted, often outweigh it.", "The gradient at Pt is what is left of large parts that cancel.", "At Cu, Zn1 and Zn2, a coarser mesh of k-points may change the gradient by up to a quarter, or by 0.04 × 10²¹ V/m² where it is small.", "Where the asymmetry is near 1, Vzz's sign and axis say little."]}, "run_times": {"this_property": ["r²SCAN single point with electric field gradients (14 atoms, 880 k-points): 51 s on 16 vCPUs (Intel Xeon).", "r²SCAN single point with electric field gradients on a coarser k-mesh as a check (14 atoms, 400 k-points): 56 s on 4 vCPUs (Intel Xeon).", "r²SCAN single point (14 atoms, 400 k-points): 40 s on 16 vCPUs (Intel Xeon).", "Together these used 28 vCPU-minutes."]}}